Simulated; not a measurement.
{"property": "core-level binding energies and their shifts (XPS)", "surface": "bare NiSi(010), in the setting Pnma, whose b is the shortest axis", "species": "N2O (nitrous oxide), after a reaction on the surface. It is split into N2 (bonded to the surface's Ni) and O (bonded to the surface's Si). Within the adsorbate 1 N–O bond opened. Within the slab 4 Ni–Si bonds opened and 1 Ni–Si and 1 Si–Si bonds formed.", "structure_from": "r²SCAN+rVV10 in our DFT code relaxed it, after a search with a learned potential. That search was for the whole adsorbate and met this product on the way, so other products may lie lower, and the barrier to it wasn't calculated. In that functional it lies at -4.75 eV from the clean slab and the free adsorbate.", "series": ["Core levels of the products of the adsorption of oxidants on bare NiSi(010), in the setting Pnma, whose b is the shortest axis, changing the oxidant", "Core levels of the products of the adsorption of N2O on bare silicides and aluminides, changing the compound"], "slab": "The slab was cut from the bulk crystal, with 5 atomic layers. The lowest 2 are held at the bulk's places. Here its cell has 40 Ni, 40 Si, 2 N and O in all, on 1.13 nm², which makes 0.89 of the added species per nm². This five-layer slab takes a (1×2) distortion of up to 0.5 Å, which is calculated and not a measured one, and an adsorbate can change it. The clean face is metastable, as a rearranged form of a slab of 80 atoms lies about 0.1 eV lower in r²SCAN+rVV10.", "definition": "A binding energy is the energy that takes one electron out of that atom's core shell, with the other electrons relaxed and the nuclei held, as in the main line of an X-ray photoelectron spectrum (XPS). It counts from the Fermi level. For a shift from a gas, the clean face's work function is added. A shift is this line less the other, so that a positive one is a higher binding energy. Its initial-state part is the change in the depth of the shell's Kohn–Sham level without a hole, and its final-state part is the rest, which is negative where the hole is better screened. Satellites, multiplets and vibrations are left out.", "method": "Plane-wave PAW DFT in VASP 6.6.1, in r²SCAN, RPBE and PBEsol, all on that one structure, with a cutoff of 450 eV, real-space projectors, Gaussian smearing of 0.15 eV, a shifted 3×3 mesh, and the Coulomb kernel cut off across the vacuum. The PAW files are Ni, Si_GW, N_GW and O. Each energy is the difference of two self-consistent total energies, with and without the hole (ΔSCF). The hole is spherical and has no spin, and the rest of the core is frozen. The runs have no spin. The electron goes to the Fermi level. Our own classical correction, for a charge and its mirror image with the calculated dipole, takes out the repulsion of the hole's periodic images. Charges are Bader's, from critic2, and count the hole's own. They're only a rough guide to a shift, since a hole makes its atom's basin swell, and the border between two atoms of one element moves easily. So a species' gain of Bader electrons overstates what the hole draws from the slab, most of all where its atom is bonded to the surface. A bond here is a distance within about 0.4 Å of the sum of two covalent radii.", "scale": "The calculation gives only differences, so each functional is made to match one measured line of each element, which no shift depends on: O 1s at 539.9 eV in H2O gas (as given by Ozaki et al., 2016); N 1s at 405.52 eV in NH3 gas (as given by Jana and Herbert, 2023); Ni 2p3/2 at 852.8 eV from the Fermi level in NiAl (as given by Hsu et al., 1988); Si 2p3/2 at 107.1 eV in SiH4 gas (our estimate from the 107.3 eV that Ozaki et al., 2016 give for Si 2p, which we take for the doublet's centre).", "known_errors": "Our lab check was on faces of metals, clean and with atoms or small molecules. r²SCAN missed 19 measured shifts of the substrate's own top atoms by 0.07 eV on average, or 20% of their mean size (RPBE by 0.06 eV and PBEsol by 0.06 eV), and by 0.1 at most, and had the right sign in 15 of the 15 of 0.2 eV or more. It missed 34 binding energies by 0.20 eV on average, or 0.05% (RPBE by 0.26 eV and PBEsol by 0.27 eV), and by 0.7 at most. In a change of those from one species or surface to another it missed by 0.29 eV, or 23% of the changes' mean size. That met our own marks. It had no case like this one, with such a species on this sort of substrate, so these values' errors may be larger. The scale of Ni is set in a metallic crystal, and carries over to other materials less well. On such scales r²SCAN's binding energies of gases were off from measurements by -0.1 to +0.1 eV for Sn, -1.2 to -0.3 eV for Ti, -1.1 to -0.3 eV for Cr, +0.3 to +0.4 eV for Fe and +0.2 to +0.9 eV for Co (at most 0.3%), and no other element was tested. A distance between such a line and another element's has that error too, and shifts between like compounds should be surer. On the molecules by which we chose the PAW files, r²SCAN's shifts differed on average from those of all-electron PySCF, whose whole core relaxes, by 0.03 eV for O (2%; 8 molecules; 0.05 eV in the final-state part alone), 0.04 eV for N (1%; 8 molecules; 0.02 eV in the final-state part alone), 0.08 eV for Ni (8%; 3 molecules; 0.23 eV in the final-state part alone) and 0.18 eV for Si (7%; 6 molecules; 0.11 eV in the final-state part alone). In tests on Al, Cu or Ru, a line moved by 0.02 eV on average and 0.07 at most with the holes twice as far apart, at the same coverage (6 holes, in PBEsol); by 0.01 eV on average and 0.02 at most with a finer k-mesh (6 holes, in PBEsol); by 0.04 eV on average and 0.14 at most with a cutoff of 600 eV and exact projectors (6 holes, in r²SCAN). At the top of a tall species the holes' distance moved one by 0.11 eV. No thicker slab of a metal was tested. No shift of a surface species from a free molecule was checked against measurements, and such a one also has the error of the face's vacuum level. The lines are for this coverage, and include the field of the species in the other cells. In three PBEsol tests outside metals, a quarter of the coverage moved a line by 0.14 to 0.37 eV, or 14 to 27% of the species' change to the vacuum level. A line also depends on its structure: bonds 0.02 Å shorter moved one molecule's Hf 4f by 0.22 eV.", "substrate": {"about": "Its own lines are of a hole in a supercell of 96 atoms of the bulk crystal, at the slab's calculated lattice. The scales' crystals have lattices of their own, so even a pure metal's line can differ a little from the one that sets its scale.", "binding_energy_eV": {"Ni 2p3/2": {"r²SCAN": 853.74, "RPBE": 853.68, "PBEsol": 853.66}, "Si 2p3/2": {"r²SCAN": 99.57, "RPBE": 99.68, "PBEsol": 99.77}}, "clean_face's_work_function_eV": {"r²SCAN": 4.72, "RPBE": 4.54, "PBEsol": 4.73}, "work_function_with_the_species_in_r²SCAN_eV": 4.93}, "lines": [{"line": "O 1s", "atom": "O1", "which_is": "O, bonded to 2 Si of the surface", "atoms_like_it_with_itself": 1, "bond_lengths_ang": {"surface Si": [1.7, 1.7]}, "height_over_the_clean_face's_outermost_heavy_atom_ang": 1.0, "binding_energy_eV": {"r²SCAN": 530.45, "RPBE": 530.42, "PBEsol": 530.59}, "shifts": [{"from": "free N2O's O bonded to N", "eV": {"r²SCAN": -6.63, "RPBE": -6.68, "PBEsol": -6.5}, "initial-state_part_in_r²SCAN_eV": -2.38, "final-state_part_in_r²SCAN_eV": -4.25}], "in_r²SCAN": {"bader_charge_without_and_with_the_hole_e": [-1.6, -0.98], "species'_gain_of_bader_electrons_with_the_hole": 0.41, "correction_for_the_hole's_images_already_included_eV": 0.0}}, {"line": "N 1s", "atom": "N2", "which_is": "N in N2, bonded to N, and to Ni of the surface", "atoms_like_it_with_itself": 1, "bond_lengths_ang": {"N": [1.1], "surface Ni": [1.85]}, "height_over_the_clean_face's_outermost_heavy_atom_ang": 2.2, "binding_energy_eV": {"r²SCAN": 400.49, "RPBE": 400.28, "PBEsol": 400.45}, "shifts": [{"from": "free N2O's N bonded to N", "eV": {"r²SCAN": -3.3, "RPBE": -3.45, "PBEsol": -3.29}, "initial-state_part_in_r²SCAN_eV": 0.95, "final-state_part_in_r²SCAN_eV": -4.25}], "in_r²SCAN": {"bader_charge_without_and_with_the_hole_e": [-0.41, -0.81], "species'_gain_of_bader_electrons_with_the_hole": 0.94, "correction_for_the_hole's_images_already_included_eV": 0.0}}, {"line": "N 1s", "atom": "N3", "which_is": "N in N2, bonded to N", "atoms_like_it_with_itself": 1, "bond_lengths_ang": {"N": [1.1]}, "height_over_the_clean_face's_outermost_heavy_atom_ang": 3.3, "binding_energy_eV": {"r²SCAN": 399.29, "RPBE": 399.14, "PBEsol": 399.26}, "shifts": [{"from": "free N2O's N bonded to N", "eV": {"r²SCAN": -4.5, "RPBE": -4.59, "PBEsol": -4.48}, "initial-state_part_in_r²SCAN_eV": 0.28, "final-state_part_in_r²SCAN_eV": -4.78}], "in_r²SCAN": {"bader_charge_without_and_with_the_hole_e": [0.26, -0.62], "species'_gain_of_bader_electrons_with_the_hole": 0.99, "correction_for_the_hole's_images_already_included_eV": 0.0}}, {"line": "Ni 2p3/2", "atom": "Ni4", "which_is": "surface Ni bonded to 4 Si, and to N of the species", "atoms_like_it_with_itself": 1, "bond_lengths_ang": {"Si": [2.26, 2.34, 2.36, 2.41], "species N": [1.85]}, "height_over_the_clean_face's_outermost_heavy_atom_ang": 0.4, "binding_energy_eV": {"r²SCAN": 853.1, "RPBE": 853.08, "PBEsol": 853.08}, "shifts": [{"from": "the substrate's own line", "eV": {"r²SCAN": -0.64, "RPBE": -0.6, "PBEsol": -0.58}, "initial-state_part_in_r²SCAN_eV": -0.62, "final-state_part_in_r²SCAN_eV": -0.02}], "in_r²SCAN": {"bader_charge_without_and_with_the_hole_e": [-0.23, 0.07], "correction_for_the_hole's_images_already_included_eV": 0.0}}, {"line": "Si 2p3/2", "atom": "Si5", "which_is": "surface Si bonded to 4 Ni and Si, and to O of the species", "atoms_like_it_with_itself": 1, "bond_lengths_ang": {"Ni": [2.29, 2.36, 2.41, 2.42], "Si": [2.48], "species O": [1.7]}, "height_over_the_clean_face's_outermost_heavy_atom_ang": 0.1, "binding_energy_eV": {"r²SCAN": 99.9, "RPBE": 99.94, "PBEsol": 100.04}, "shifts": [{"from": "the substrate's own line", "eV": {"r²SCAN": 0.33, "RPBE": 0.27, "PBEsol": 0.28}, "initial-state_part_in_r²SCAN_eV": 0.15, "final-state_part_in_r²SCAN_eV": 0.18}], "in_r²SCAN": {"bader_charge_without_and_with_the_hole_e": [1.08, 0.4], "correction_for_the_hole's_images_already_included_eV": 0.0}}, {"line": "Si 2p3/2", "atom": "Si6", "which_is": "surface Si bonded to 4 Ni, and to O of the species", "atoms_like_it_with_itself": 1, "bond_lengths_ang": {"Ni": [2.29, 2.34, 2.41, 2.53], "species O": [1.7]}, "height_over_the_clean_face's_outermost_heavy_atom_ang": 0.0, "binding_energy_eV": {"r²SCAN": 99.93, "RPBE": 100.0, "PBEsol": 100.1}, "shifts": [{"from": "the substrate's own line", "eV": {"r²SCAN": 0.36, "RPBE": 0.32, "PBEsol": 0.34}, "initial-state_part_in_r²SCAN_eV": 0.34, "final-state_part_in_r²SCAN_eV": 0.02}], "in_r²SCAN": {"bader_charge_without_and_with_the_hole_e": [1.14, 0.52], "correction_for_the_hole's_images_already_included_eV": 0.0}}], "agreement_of_the_functionals": {"shifts_whose_sign_they_agree_on": 6, "shifts_whose_sign_they_disagree_on": 0, "their_mean_span": "0.10 eV, or 4% of the shifts' mean size"}, "clean_face's_top_atoms'_binding_energies_in_r²SCAN_eV": ["Si bonded to 4 Ni and Si, 0.0 Å deep: 98.99", "Ni bonded to 4 Si, 0.0 Å deep: 852.90", "Si bonded to 5 Ni, 0.0 Å deep: 99.49", "Ni bonded to 5 Si, 0.1 Å deep: 852.82", "Ni bonded to 6 Si, 1.4 Å deep: 853.49", "Si bonded to 6 Ni and Si, 1.7 Å deep: 99.35", "Ni bonded to 6 Si, 2.0 Å deep: 853.55"], "structure": {"about": "In Å, with z along the outward normal. The atoms with lines are numbered, and the rest of the species and the slab's nearest atoms follow.", "cell_ang": [[10.179, 0.0, 0.0], [0.0, 11.095, 0.0], [0.0, 0.0, 20.0]], "atoms": ["O1 0.00 0.00 0.00", "N2 -0.64 -2.75 1.15", "N3 -0.82 -2.58 2.23", "Ni4 -0.36 -3.07 -0.64", "Si5 -0.93 1.02 -0.99", "Si6 0.83 -1.09 -1.01", "Si 0.55 -3.77 -2.59", "Ni -0.16 -0.25 -2.89", "Ni -2.73 2.43 -1.11", "Ni -0.30 3.29 -1.13", "Si -1.26 -5.23 -0.95", "Si -1.52 -1.97 -2.44", "Ni 2.13 -3.11 -1.13", "Ni -2.63 0.23 -2.51", "Si 0.70 1.90 -2.64", "Ni -2.78 -3.34 -1.20", "Ni 2.31 0.27 -2.56", "Si 3.20 -1.85 -2.58", "Si -1.86 3.70 -2.72", "Si 1.47 -0.94 -4.33", "Si -1.17 0.96 -4.41", "Ni 2.24 2.51 -1.13", "Si -3.61 -1.26 -1.16"]}, "run_times": ["the ground state of a slab in VASP, in PBEsol and then RPBE and then r²SCAN (83 atoms): 1,305 s on 16 vCPUs (AMD EPYC).", "a core hole of a slab in VASP, in PBEsol and then RPBE and then r²SCAN, 6 runs (83 atoms): 1,278 to 2,517 s each on 16 vCPUs (AMD EPYC, Intel Xeon)."]}